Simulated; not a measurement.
{"formula": "Ca2Mn(BO3)2", "space_group": "C2/m", "property": "orbital make-up of the electronic states", "method": {"name": "r²SCAN+U (U = 1.7 eV on Mn), with Löwdin's projections of the states", "program": "our DFT code", "known_error": "In our tests on eleven compounds of Cr to Ni, VASP's U, which acts on other orbitals than our DFT code's, gave the d states 1 to 9 points more of the valence edge, in one made the lowest empty state another band's, and moved the d states' centre up by up to 0.4 eV and the anion's p down by up to 0.6 in the five where those were compared, while another choice of orbitals often changes a share by 10 to 60% of itself."}, "notes": ["Our DFT code projects the states on free atoms' orbitals, made orthogonal by Löwdin's method, and our own script averages over energy, so counts and shares are approximate.", "A shell's centre is the mean energy of the middle 80% of its filled states, over all its element's atoms, and its marks are the means around their 10% and 90% points. Its count includes its share of the bonds, so a formally empty shell has one too.", "What a shell has below the lowest energy that is counted, as in the 2s bands of N, O and F, is left out, so its count can be short.", "Energies are from the valence-band top, and states are counted down to −12 eV. A shell may have gaps between its marks, so its centre is a mean and needn't be a level. Weight in a distant band can pull a mark far out, and the centre too.", "The U lowers the filled states of the shell that it acts on and raises the empty ones, so these figures depend on its size.", "The shares of the highest filled and the lowest empty state are means over any states that are degenerate with them. Those within 0.3 eV can differ, since a flatter band nearby can outweigh that state.", "The rest of the states lies in shells that aren't named, such as most elements' outer s, or in no orbital, as between the atoms. At the lowest empty state it is so large that the named shells are a poor description. Most metals' empty p shells aren't projected on, so their neighbours' counts and shares take in part of that weight.", "The empty d shell of Ca is projected on for the shares, and not for the counts.", "The d shell of Ca is wide enough to take in part of the neighbours' states, so its weight in the filled states can be too high.", "The remaining notes are on the crystal's structure and ground state.", "In our tests on oxides of divalent Mn or Ni, the gap in r²SCAN with a U was mostly too narrow, by up to 1.8 eV.", "r²SCAN+U can choose the wrong magnetic order, or give one to a crystal that really has none."], "structure": {"cell": {"a": 8.79, "b": 5.103, "c": 6.009, "beta": 118.14}, "sites": [["Ca", "4i", 0.2035, 0, 0.6822], ["Mn", "2a", 0, 0, 0], ["B", "4i", 0.4541, 0, 0.2471], ["O", "4i", 0.2789, 0, 0.1333], ["O", "8j", 0.0476, 0.2686, 0.3013]], "relaxed_in": "r²SCAN+U (U = 1.7 eV on Mn)", "starting_structure": "a calculated one from the Open Quantum Materials Database"}, "values": {"filled_shells": {"Mn 3d": {"electrons_per_atom": 5.2, "centre_eV": -2.26, "lower_mark_eV": -5.2, "upper_mark_eV": -0.2}, "B 2p": {"electrons_per_atom": 1.1, "centre_eV": -5.77, "lower_mark_eV": -6.7, "upper_mark_eV": -3.9}, "O 2p": {"electrons_per_atom": 5.1, "centre_eV": -4.02, "lower_mark_eV": -6.9, "upper_mark_eV": -1.8}}, "shares_within_0.3_eV_of_the_valence_band_top_percent": {"Mn 3d": 55, "O 2p": 39, "B 2p": 2, "Ca 3d": 1, "the rest": 4}, "shares_within_0.3_eV_of_the_conduction_band_bottom_percent": {"Ca 3d": 45, "Mn 3d": 13, "O 2p": 8, "B 2p": 7, "the rest": 27}, "shares_of_the_highest_filled_state_percent": {"Mn 3d": 54, "O 2p": 40, "B 2p": 2, "Ca 3d": 1, "the rest": 3}, "shares_of_the_lowest_empty_state_percent": {"Ca 3d": 38, "Mn 3d": 11, "O 2p": 6, "B 2p": 5, "the rest": 40}}, "ground_state": {"method": "r²SCAN+U", "program": "our DFT code", "energy_above_hull_meV_per_atom": 24, "magnetic_order": "antiferromagnetic"}, "run_times": {"this_property": ["Our DFT code, r²SCAN+U single point with density of states, 2 runs (22 atoms, 100 k-points, 880-point k-mesh for the density of states, spin-polarised): 2.0 to 2.6 min each on 16 vCPUs (AMD EPYC).", "Of these, the runs added for the analysis of the shells (methods run: r²SCAN+U) used 33 vCPU-minutes.", "Of these, the runs added for the analysis of the band edges (methods run: r²SCAN+U) used 42 vCPU-minutes.", "A calculation may also rest on runs that weren't added for it."]}}